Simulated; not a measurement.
{"formula": "CdIn4Sb4Se", "space_group": "R3m", "property": "Pockels effect", "method": {"name": "r²SCAN perturbation theory for χ⁽²⁾, the Raman tensors and the Born charges, and r²SCAN+rVV10 finite displacements for the vibrations at Γ, in a clamped cell at 0 K and at low optical frequency", "program": "The DFT code, with our own scripts for combining those by Veithen, Gonze and Ghosez's formula", "known_error": "The error of these figures isn't known, since our tests against measurement counted no such run."}, "notes": ["Those differ slightly, which adds to the error of any difference between the runs, and can by itself fail a check."], "caution": "Some of these results are doubtful; see the notes after them.", "structure": {"cell": {"a": 4.57, "c": 55.59}, "sites": [["Cd", "3a", 0, 0, 0], ["In", "3a", 0, 0, 0.1983], ["In", "3a", 0, 0, 0.3957], ["In", "3a", 0, 0, 0.5997], ["In", "3a", 0, 0, 0.7968], ["Sb", "3a", 0, 0, 0.1473], ["Sb", "3a", 0, 0, 0.5487], ["Sb", "3a", 0, 0, 0.7458], ["Sb", "3a", 0, 0, 0.9501], ["Se", "3a", 0, 0, 0.3484]], "relaxed_in": "r²SCAN+rVV10", "starting_structure": "a calculated one, made by putting other elements into a structure from the Materials Project or the Crystallography Open Database and relaxing it with the learned potential PET-OMat"}, "values": {"largest_r_pm_per_V": null, "largest_n3r_pm_per_V": null, "largest_n3r_over_the_permittivity_along_the_field_pm_per_V": null}, "ground_state": {"method": "r²SCAN+rVV10", "program": "dft", "energy_above_hull_meV_per_atom": 18, "magnetic_order": "none"}, "notes_on_the_results": {"notes": ["This run failed a check, so its figures are only in these notes, as calculated, and aren't given as values. In r²SCAN+rVV10 the gap is only 0.05 eV, under our limit of 0.3 eV, below which a response of third order may be far off. In r²SCAN+rVV10 the least direct gap is only 0.05 eV, under our limit of 0.7 eV, below which a response of third order depends strongly on the gap, and may not be converged. In r²SCAN+rVV10 the gap is only 0.05 eV, under our limit of 0.1 eV, below which the response to a field may not be converged.", "The electrons' response keeps r²SCAN's own gap, which is about 0.1 eV on its k-mesh, though a mesh can miss the band edges. The cell is clamped, as above its acoustic resonances, so the part that a piezoelectric strain adds is left out.", "r in pm/V, with its electrons' and its ions' parts in brackets, and x along a and z along c: r₂₂ = −25.9 (−34.3, +8.43), r₃₃ = +7.75 (+9.97, −2.22), r₅₁ = +3.51 (+2.12, +1.39), r₁₃ = +2.95 (+1.66, +1.29), and symmetry gives the rest.", "The largest coefficient for any polarisation of the light and direction of the field is 26.5 pm/V, for light polarised at θ = 82° from z and φ = 30° from x, and a field at θ = 83° from z and φ = 30° from x. The clamped permittivity along that field is 18.9.", "Of that coefficient, taken as positive, the electrons give +34.2 pm/V and the ions −7.71. The ions' largest parts come from the vibrations at 181 cm⁻¹ (−4.26 pm/V, with its kinetic energy 50% on In and 50% on Sb), 184 cm⁻¹ (−2.64 pm/V, with 50% on In and 50% on Sb) and 180 cm⁻¹ (−1.63 pm/V, with 50% on Sb and 50% on In).", "The electrons' refractive index n at low frequency is 4.035 for light polarised across c and 3.568 along it. A field E changes the refractive index n by −n³rE/2.", "The product n³r reaches 1734 pm/V, for about the same light and field as r.", "The ratio of n³r to the clamped permittivity along the field reaches 92.0 pm/V, for about the same light and field as r.", "Spin–orbit coupling, which this response leaves out, closes the crystal's calculated gap, and if it closes the real one these values don't hold.", "The remaining notes are on the crystal's structure and ground state.", "In r²SCAN+rVV10, a gap as narrow as this crystal's is often half the real one, or less."]}, "run_times": {"this_property": ["r²SCAN DFPT Raman tensors and χ⁽²⁾ with their ground state (10 atoms, 25 k-points, 1,600-point k-mesh for the density and further k-points of its own for the field's response): 45 min on 16 vCPUs (AMD EPYC).", "r²SCAN+rVV10 finite-difference Γ-point phonons with their ground state (10 atoms, 128 k-points): 2.3 min on 16 vCPUs (AMD EPYC).", "r²SCAN DFPT permittivity and Born charges with their ground state (10 atoms, 128 k-points, 784-point k-mesh for the field's response in a reduced basis): 7.6 min on 16 vCPUs (AMD EPYC).", "r²SCAN DFPT permittivity and Born charges with their ground state (10 atoms, 578 k-points, 1,323-point k-mesh for the density and further k-points of its own for the field's response): 4.0 min on 16 vCPUs (AMD EPYC).", "Together these used 16 vCPU-hours."]}}